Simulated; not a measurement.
{"formula": "SrAlPuO6", "space_group": "P-31c", "property": "band gap", "method": {"name": "HSE06, without phonons or spin–orbit coupling", "program": "dft", "known_error": "We have no test on such magnets, and in our tests on four magnetic dioxides of actinides HSE06 missed the measured gap by 0.3 eV on average."}, "notes": ["The least direct gap is taken within one spin.", "HSE06's band edges were sought on its k-mesh, at points where the ground state's bands lie at or near their edges, and where its own levels pointed to a narrower gap. So a place that symmetry doesn't fix is usually taken from those bands, and is only rough.", "Spin–orbit coupling, which is left out, splits a partly filled f shell, and may change this gap markedly.", "Coordinates of k are in the reciprocal axes of the conventional cell.", "The remaining notes are on the crystal's structure and ground state.", "A partly filled 5f shell has several states in r²SCAN, and a calculation can end in one that is up to 0.1 eV per atom above the lowest, with another gap and another ranking of the magnetic orders.", "r²SCAN puts the filled 5f levels of plutonium too high and the empty ones too low, so the real gap may be much wider than r²SCAN's, as it was by 1.5 to 2 eV in our tests of three dioxides.", "r²SCAN can choose the wrong magnetic order, or give one to a crystal that really has none."], "caution": "The crystal's structure or ground state is in some doubt; see the notes after the results.", "structure": {"cell": {"a": 5.186, "c": 10.818}, "sites": [["Sr", "2b", 0, 0, 0], ["Al", "2c", "1/3", "2/3", 0.25], ["Pu", "2d", "2/3", "1/3", 0.25], ["O", "12i", 0.0119, 0.3764, 0.151]], "relaxed_in": "r²SCAN", "starting_structure": "a calculated one from the Alexandria database"}, "values": {"band_gap_eV": 2.91, "gap_type": "indirect", "valence_top_at": "Γ", "conduction_bottom_at": "near k = (0.35, −0.16, 0.03)", "least_direct_gap_eV": 2.99, "least_direct_gap_at": "Γ", "band_gap_with_spin_orbit_eV": null}, "ground_state": {"method": "r²SCAN", "program": "dft", "energy_above_hull_meV_per_atom": 110, "band_gap_eV": 1.77, "band_gap_with_spin_orbit_eV": 1.46, "magnetic_order": "ferromagnetic", "kind_of_order_is_decided_in_this_method": false}, "notes_on_the_results": {"notes": ["Both edges belong to the majority spin.", "HSE06 with spin–orbit coupling isn't set up here for magnets. The change that the coupling makes in r²SCAN would leave a gap of 2.60 eV, but what it does to this partly filled shell there needn't hold in HSE06.", "The remaining notes are on the crystal's structure and ground state.", "The ground state's moments on plutonium are the spins alone, without the orbital moments that spin–orbit coupling brings. The real moments on plutonium, and their order, may be quite different, or they may vanish.", "The magnetic order is undecided, since the lowest states are too close to rank with confidence.", "The gap depends on the order: in r²SCAN and on the same k-points, another state, with opposed spins and no net moment, has a gap that is 0.09 eV wider."]}, "run_times": {"this_property": ["HSE06 single point with band energies, 2 runs (18 atoms, 32 k-points, bands at 2 k-points, spin-polarised): 1.9 to 2.6 min each on 16 vCPUs (Intel Xeon).", "PBEsol+U single point, 2 runs (18 atoms, 12 k-points, spin-polarised): 12 to 18 s each on 4 vCPUs (Intel Xeon).", "PBEsol+U search for the lowest filling of the orbitals (18 atoms, 12 k-points, spin-polarised, light settings): 2.2 min on 4 vCPUs (Intel Xeon).", "Together these used 83 vCPU-minutes."]}}